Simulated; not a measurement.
{"formula": "KGaAs2O7", "space_group": "P-1", "property": "electronic permittivity and Born charges", "method": {"name": "HSE06 perturbation theory, with the ions held, on the structure from r²SCAN", "program": "dft", "known_error": "In our tests of HSE06 on 19 crystals without moments, the electronic permittivity was typically 2% from the measured one, and at worst 35% too low."}, "notes": ["The indices and the reflectance, at normal incidence, hold well below the gap and above the vibrations, and the polarisability is by Clausius and Mossotti's relation. A single permittivity is a mean over directions, and the single index and the reflectance follow from the mean electronic permittivity. The principal indices are listed lowest first, and the birefringence is their spread.", "Tensors have x along a and y in the plane of a and b, and a Born tensor is that of the atom at its site's listed position, with a row for each direction of the field. An element's sites are numbered in the structure's order.", "The structure's stability wasn't tested in HSE06.", "The remaining notes are on the crystal's structure and ground state.", "The gap in r²SCAN is typically 20 to 30% too narrow, by our tests."], "caution": "Some of these results are doubtful; see the notes after them.", "values": {"electronic_permittivity": 2.82, "refractive_index": 1.68, "principal_refractive_indices": [1.654, 1.687, 1.693], "birefringence": 0.039, "reflectance_below_the_gap": 0.064, "electronic_polarisability_Å3_per_formula_unit": 13.7, "electronic_permittivity_tensor": [[2.81, 0.03, -0.06], [0.03, 2.83, 0.03], [-0.06, 0.03, 2.81]], "born_charges_e": [{"site": "K1", "mean": 1.24, "tensor": [[1.25, 0.01, 0.13], [0, 1.35, -0.03], [0.13, 0.06, 1.12]]}, {"site": "K2", "mean": 1.24, "tensor": [[1.3, 0.07, 0.03], [0.01, 1.28, 0.23], [-0.07, 0.12, 1.14]]}, {"site": "Ga", "mean": 3.64, "tensor": [[3.6, -0.37, -0.43], [-0.11, 3.58, 0.07], [0.45, 0.05, 3.75]]}, {"site": "As1", "mean": 3.45, "tensor": [[3.85, 0.47, -0.27], [0.2, 3.07, -0.38], [-0.39, 0.24, 3.42]]}, {"site": "As2", "mean": 3.45, "tensor": [[3.04, 0.13, 0.11], [0.19, 3.96, 0.3], [-0.57, -0.33, 3.34]]}, {"site": "O1", "mean": -1.73, "tensor": [[-2.55, -0.45, -0.12], [-0.39, -1.33, -0.18], [-0.18, -0.24, -1.32]]}, {"site": "O2", "mean": -1.65, "tensor": [[-1.32, 0.13, 0.15], [0.13, -1.18, -0.22], [0.07, -0.44, -2.46]]}, {"site": "O3", "mean": -1.73, "tensor": [[-1.92, -0.8, 0.39], [-0.81, -1.86, 0.55], [0.45, 0.58, -1.39]]}, {"site": "O4", "mean": -1.62, "tensor": [[-1.44, 0.45, -0.26], [0.33, -2.07, 0.28], [-0.25, 0.3, -1.35]]}, {"site": "O5", "mean": -1.61, "tensor": [[-2.28, 0.32, 0.17], [0.33, -1.33, 0.01], [0.19, -0.04, -1.23]]}, {"site": "O6", "mean": -1.75, "tensor": [[-1.09, 0.12, 0.03], [0.2, -2.85, -0.54], [0, -0.33, -1.29]]}, {"site": "O7", "mean": -1.68, "tensor": [[-1.16, -0.04, 0.15], [-0.07, -1.3, 0.01], [0.2, 0.13, -2.59]]}]}, "structure": {"cell": {"a": 6.293, "b": 6.381, "c": 8.195, "alpha": 96.24, "beta": 104.06, "gamma": 103.8}, "sites": [["K", "1a", 0, 0, 0], ["K", "1b", 0, 0, 0.5], ["Ga", "2i", 0.3757, 0.6926, 0.2242], ["As", "2i", 0.1735, 0.4652, 0.8096], ["As", "2i", 0.4829, 0.2457, 0.3343], ["O", "2i", 0.0913, 0.6964, 0.2807], ["O", "2i", 0.208, 0.6513, 0.9788], ["O", "2i", 0.2318, 0.6157, 0.6477], ["O", "2i", 0.3112, 0.3767, 0.2225], ["O", "2i", 0.334, 0.2895, 0.83], ["O", "2i", 0.4272, 0.0025, 0.213], ["O", "2i", 0.4476, 0.2363, 0.5286]], "relaxed_in": "r²SCAN", "starting_structure": "a measured one from the Crystallography Open Database"}, "ground_state": {"method": "r²SCAN", "program": "dft", "energy_above_hull_meV_per_atom": 0, "magnetic_order": "none"}, "notes_on_the_results": {"notes": ["Those differ slightly, which adds to the error of any difference between the runs, and can by itself fail a check.", "The field's k-mesh was a little too coarse. So HSE06's response is corrected by two thirds of the change that r²SCAN shows from that mesh to a converged one, since HSE06's electronic permittivity changed by about that share in our tests. Uncorrected, the mean electronic permittivity is 2.81."]}, "run_times": {"this_property": ["HSE06 single point (22 atoms, 12 k-points): 18 s on 16 vCPUs (Intel Xeon).", "HSE06 DFPT permittivity and Born charges with their ground state (22 atoms, 12 k-points): 17 min on 16 vCPUs (Intel Xeon).", "r²SCAN DFPT permittivity and Born charges with their ground state (22 atoms, 12 k-points): 77 s on 16 vCPUs (Intel Xeon).", "r²SCAN DFPT permittivity and Born charges with their ground state (22 atoms, 40 k-points, further k-points of its own for the field's response): 31 s on 16 vCPUs (Intel Xeon).", "Together these used 5.1 vCPU-hours."]}}